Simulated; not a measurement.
{"material": "amorphous SiO₂/largely crystalline HfO₂ with an oxide layer of 50% Gd and 50% Sm, at 3.6×10¹⁴ cations/cm²", "family": "thinner and thicker dipole layers between amorphous silica and largely crystalline hafnia", "design": {"dopant": "Sm", "codopant": "Gd", "share": 50, "cations": 4}, "added_cations_1e14_per_cm2": {"Gd": 1.81, "Sm": 1.81}, "method": "Learned potentials made this structure. NEP89 quenched the two films, and PET-MAD relaxed them, and then, with every mass set to 25 u, melted the middle of the stack at 5000 K, held it at 3200 K for 4.5 ps, cooled it to 1400 K in 9 ps and then to 100 K, and relaxed it. r²SCAN in VASP at 420 eV (PAW, Γ point, dipole correction) then relaxed it for up to 12 steps, towards 0.12 eV/Å. Atoms tagged 0 stayed where the potentials put them, and those tagged 2 moved as one body. A threshold shift is the vacuum step of a blank, which is the same stack with a layer of HfO₂, less this stack's. The learned potential is poor for open 4f shells, so it melted Y in place of Gd, and only the DFT relaxation tells the two apart. There Gd is trivalent, with its 4f electrons held in the core, so their levels are left out of the gap. The learned potential is poor for open 4f shells, so it melted Y in place of Sm, and only the DFT relaxation tells the two apart. There Sm is trivalent, with its 4f electrons held in the core, so their levels are left out of the gap. Our DFT code has no PAW file of Eu, Gd or Yb with 4f in the core, so VASP calculated these cells. The undoped ones are our DFT code's. The blank's layer has as many cations as this one. What HSE06 adds to the blank is taken from a blank with eight. No cell was tested for whether bonds still join the silica to the hafnia.", "check_against_measurements": "At this dose the method failed its check. With La, Al and Y, mean shifts from the blank were 0.165 V off, where predicting no shift gives 0.166, though the three came out in the measured order. From the stack with no layer, which wasn't the check's zero, they were 0.05 V off. The measured values were interpolated or scaled from other doses, and the other elements and quantities are unchecked at this one. Measured with Gd alone, in other stacks: about −0.35 V from a cap of unknown dose, though +0.11 V without the gate's silicon overlayer (Caraveo-Frescas et al., Applied Physics Letters, 2012). No measured shift was compared for Sm.", "limits": "There is no silicon channel, gate metal or fixed charge, and the layer was put at the interface by hand. The potentials have no explicit long-range electrostatics. PET-MAD's energies favour large dipoles more than r²SCAN's do, so it probably exaggerates differences between layers. The slab's free faces can set its gap. The melt's height is fixed by an assumed volume for each oxide, which the added thickness mostly repeats.", "note": "This is one small glass. Its step scatters from glass to glass by 0.6 to 1.2 V, depending on the layer, so only the mean of many is a prediction. A state's shares are of its weight inside VASP's PAW spheres, and another division would give other shares.", "caution": "Some of these results are doubtful; see the notes after them.", "zero_of_the_shifts": "The blank only adds HfO₂ to HfO₂, which should shift nothing, yet its vacuum step lies 0.21 ± 0.05 V from that of the stack with no layer, for an unknown cause. So the zero of these shifts is unsure by about that much, and those from the blank were mostly more negative than the measured ones.", "threshold_shift_of_all_cells_V": {"mean": -0.301, "standard_error": 0.076, "cells": 128, "mean_from_the_stack_with_no_layer": -0.088}, "r2SCAN": {"vacuum_step_hafnia_less_silica_eV": -1.163, "slab_gap_eV": 4.136, "highest_filled_state_shares": {"O": 0.86, "Si": 0.0, "Hf": 0.03, "Gd": 0.11, "Sm": 0.0}, "lowest_empty_state_shares": {"O": 0.15, "Si": 0.0, "Hf": 0.84, "Gd": 0.0, "Sm": 0.0}, "threshold_shift_V": -0.212, "largest_force_left_eV_per_angstrom": 0.208, "dopants": {"Gd": {"effective_coordination_number": 3.95, "oxygen_bond_angstrom": 2.23, "share_of_its_oxygens_on_Si": 0.12, "share_of_its_oxygens_on_Hf": 0.88}, "Sm": {"effective_coordination_number": 5.12, "oxygen_bond_angstrom": 2.36, "share_of_its_oxygens_on_Si": 0.45, "share_of_its_oxygens_on_Hf": 0.82}}, "Si_O_Si_bridges": 46, "oxygens_on_one_Si": 5, "O_O_bonds": 0}, "structure_from_the_learned_potentials": {"cell_angstrom": [10.5, 10.5, 28.0], "elements": "O O O O Si O O Si O O O Si O O Si O O Si O O O O O O O O O O Si O Si O Si O O Si O Si O O O O Si O Si O O Si O O Si Si Si O O Si O O O O O Si Si O Si Si O Si Si Si O O O O O O O O O O Hf Hf Hf Hf Hf O Hf O O Hf Hf O O O O O O O O Hf O O O Hf Hf O Hf O O Hf Hf O Hf O O Hf O O O O O O Hf O O Hf Hf Hf O O Hf Hf Hf O Hf O O O O O O O O O O Gd O O O Gd Sm O Sm O", "tags": "0100001010110000100011001011011001110111011010101010100011111110001101102121212122212111221212222211221212211112222121111221121121112222111112211111111111", "positions_angstrom": [[1.927, 1.31, 7.674], [7.571, 7.503, 11.434], [3.949, 4.829, 5.903], [0.362, 1.265, 5.554], [1.901, 1.433, 6.042], [4.692, 8.739, 5.419], [5.918, 5.643, 12.028], [2.369, 4.428, 6.033], [9.716, 1.015, 11.716], [0.579, 6.617, 7.477], [10.494, 6.208, 11.976], [4.909, 4.221, 12.021], [9.398, 4.539, 7.254], [5.057, 4.369, 8.104], [8.849, 8.543, 6.099], [2.846, 0.21, 5.527], [0.142, 8.995, 12.07], [0.757, 1.27, 8.791], [10.086, 7.746, 5.378], [2.122, 8.178, 5.898], [6.83, 7.734, 14.011], [8.386, 4.944, 11.329], [7.41, 8.107, 5.466], [7.438, 3.297, 8.48], [5.54, 3.588, 10.601], [5.612, 6.641, 6.713], [4.573, 8.308, 9.933], [2.237, 7.363, 11.876], [5.364, 5.053, 6.673], [0.006, 3.619, 11.953], [3.182, 1.134, 12.525], [6.166, 9.104, 7.537], [8.04, 3.655, 7.002], [1.628, 1.573, 12.488], [0.021, 4.931, 9.59], [9.905, 8.882, 9.033], [9.86, 1.13, 7.986], [9.359, 9.927, 11.633], [3.472, 10.441, 11.475], [0.911, 2.197, 10.049], [2.357, 2.89, 5.48], [8.229, 9.642, 12.749], [7.154, 5.995, 11.07], [6.804, 4.389, 6.192], [0.409, 2.089, 11.601], [1.598, 4.3, 7.489], [4.041, 6.843, 13.957], [5.981, 8.136, 6.23], [5.725, 9.306, 12.15], [1.528, 5.65, 5.278], [4.78, 9.653, 10.914], [9.491, 1.085, 6.399], [6.215, 4.152, 9.223], [8.904, 10.156, 5.947], [3.611, 9.394, 7.725], [0.962, 7.053, 5.96], [3.503, 0.662, 14.051], [0.638, 10.038, 9.076], [0.186, 7.672, 9.86], [8.858, 9.53, 10.126], [6.781, 5.669, 9.528], [7.053, 8.505, 12.647], [2.932, 6.244, 12.882], [8.875, 8.168, 7.673], [4.966, 9.235, 8.616], [0.256, 5.11, 7.992], [3.455, 5.01, 11.958], [9.976, 4.922, 11.114], [3.306, 9.262, 6.126], [0.689, 7.607, 11.424], [5.336, 0.008, 9.613], [8.444, 2.309, 6.179], [2.574, 6.565, 22.659], [4.202, 5.724, 16.747], [2.57, 1.316, 22.662], [6.073, 3.422, 15.852], [6.072, 9.005, 22.718], [2.692, 0.402, 18.959], [4.319, 1.356, 20.708], [4.668, 0.663, 16.787], [9.573, 5.194, 21.188], [4.322, 2.609, 22.292], [0.823, 7.858, 22.29], [0.753, 6.442, 18.534], [7.821, 7.858, 22.29], [2.5, 7.63, 17.944], [2.772, 7.047, 15.701], [1.592, 8.527, 15.328], [7.821, 1.358, 20.707], [0.822, 2.608, 22.291], [0.858, 1.096, 18.47], [2.573, 9.006, 22.722], [4.35, 8.531, 16.2], [0.824, 4.079, 20.902], [0.818, 1.357, 20.706], [2.573, 3.757, 22.72], [9.571, 6.562, 22.66], [7.82, 6.608, 20.705], [1.891, 5.826, 14.072], [7.741, 2.263, 15.483], [6.07, 6.565, 22.66], [9.572, 3.754, 22.713], [9.5, 5.519, 19.034], [2.575, 10.444, 21.193], [4.752, 2.37, 14.528], [6.072, 1.316, 22.662], [6.072, 5.194, 21.189], [5.331, 4.098, 13.625], [5.996, 5.477, 19.108], [7.865, 6.903, 18.305], [4.502, 1.459, 18.635], [7.822, 9.331, 20.902], [6.072, 10.445, 21.192], [9.573, 9.002, 22.713], [6.073, 3.756, 22.717], [7.792, 1.302, 18.566], [4.32, 6.606, 20.703], [1.284, 5.623, 16.625], [0.756, 0.18, 16.743], [6.234, 2.52, 19.094], [8.105, 2.962, 17.488], [4.322, 4.079, 20.902], [4.322, 7.856, 22.29], [5.86, 7.931, 18.491], [6.464, 1.406, 14.271], [7.823, 2.609, 22.29], [6.0, 9.421, 17.081], [6.301, 4.04, 17.751], [4.322, 9.329, 20.903], [2.591, 5.314, 19.056], [2.613, 4.044, 17.124], [4.21, 6.751, 18.562], [9.574, 10.444, 21.19], [0.826, 9.33, 20.903], [2.573, 5.194, 21.19], [7.822, 4.081, 20.901], [6.088, 0.025, 18.94], [7.707, 8.401, 16.891], [7.594, 0.492, 16.705], [7.257, 5.697, 16.861], [9.058, 3.428, 14.704], [9.573, 1.312, 22.663], [0.821, 6.605, 20.705], [9.541, 0.403, 19.06], [3.079, 3.052, 15.519], [9.814, 8.766, 16.055], [4.26, 3.317, 17.994], [9.538, 6.99, 15.036], [9.908, 7.808, 18.008], [10.351, 5.197, 14.653], [2.778, 10.252, 15.922], [4.137, 2.458, 12.433], [5.995, 5.96, 14.768], [1.214, 2.904, 17.908]]}, "structure_after_r2SCAN": {"cell_angstrom": [10.5, 10.5, 28.0], "elements": "O O O O Si O O Si O O O Si O O Si O O Si O O O O O O O O O O Si O Si O Si O O Si O Si O O O O Si O Si O O Si O O Si Si Si O O Si O O O O O Si Si O Si Si O Si Si Si O O O O O O O O O O Hf Hf Hf Hf Hf O Hf O O Hf Hf O O O O O O O O Hf O O O Hf Hf O Hf O O Hf Hf O Hf O O Hf O O O O O O Hf O O Hf Hf Hf O O Hf Hf Hf O Hf O O O O O O O O O O Gd O O O Gd Sm O Sm O", "tags": "0100001010110000100011001011011001110111011010101010100011111110001101102121212122212111221212222211221212211112222121111221121121112222111112211111111111", "positions_angstrom": [[1.927, 1.31, 7.674], [7.437, 7.498, 11.542], [3.949, 4.829, 5.903], [0.362, 1.265, 5.554], [1.901, 1.433, 6.042], [4.692, 8.739, 5.419], [5.974, 5.495, 12.125], [2.369, 4.428, 6.033], [9.72, 0.968, 11.708], [0.579, 6.617, 7.477], [10.502, 6.194, 11.915], [4.922, 4.051, 12.005], [9.398, 4.539, 7.254], [5.057, 4.369, 8.104], [8.849, 8.543, 6.099], [2.846, 0.21, 5.527], [0.181, 8.952, 12.051], [0.757, 1.27, 8.791], [10.086, 7.746, 5.378], [2.122, 8.178, 5.898], [6.662, 7.974, 14.116], [8.388, 4.963, 11.295], [7.41, 8.107, 5.466], [7.438, 3.297, 8.48], [5.609, 3.504, 10.586], [5.612, 6.641, 6.713], [4.606, 8.295, 9.927], [2.265, 7.256, 11.788], [5.364, 5.053, 6.673], [-0.025, 3.604, 11.947], [3.136, 1.048, 12.423], [6.166, 9.104, 7.537], [8.04, 3.655, 7.002], [1.609, 1.571, 12.507], [0.028, 4.892, 9.577], [9.902, 8.868, 9.021], [9.86, 1.13, 7.986], [9.38, 9.879, 11.633], [3.341, 10.381, 11.322], [0.924, 2.167, 10.067], [2.357, 2.89, 5.48], [8.277, 9.594, 12.776], [7.121, 5.982, 11.113], [6.804, 4.389, 6.192], [0.388, 2.065, 11.61], [1.598, 4.3, 7.489], [4.017, 6.66, 13.826], [5.981, 8.136, 6.23], [5.706, 9.437, 12.112], [1.528, 5.65, 5.278], [4.735, 9.669, 10.876], [9.491, 1.085, 6.399], [6.214, 4.14, 9.224], [8.904, 10.156, 5.947], [3.611, 9.394, 7.725], [0.962, 7.053, 5.96], [3.537, 0.445, 13.869], [0.62, 10.034, 9.064], [0.207, 7.659, 9.817], [8.853, 9.469, 10.14], [6.714, 5.675, 9.574], [6.974, 8.601, 12.688], [2.933, 6.07, 12.74], [8.875, 8.168, 7.673], [4.966, 9.235, 8.616], [0.256, 5.11, 7.992], [3.511, 4.883, 11.798], [9.97, 4.915, 11.088], [3.306, 9.262, 6.126], [0.72, 7.565, 11.372], [5.296, 0.031, 9.585], [8.444, 2.309, 6.179], [2.599, 6.174, 22.403], [4.184, 5.349, 16.552], [2.595, 0.925, 22.406], [6.15, 2.929, 15.735], [6.097, 8.614, 22.462], [2.706, 0.014, 18.659], [4.344, 0.964, 20.452], [4.757, 0.25, 16.553], [9.598, 4.803, 20.932], [4.347, 2.217, 22.036], [0.848, 7.466, 22.034], [0.773, 6.074, 18.302], [7.846, 7.467, 22.033], [2.487, 7.243, 17.762], [2.758, 6.661, 15.54], [1.515, 8.095, 15.169], [7.846, 0.967, 20.451], [0.847, 2.216, 22.034], [0.864, 0.717, 18.241], [2.598, 8.615, 22.465], [4.345, 8.074, 16.084], [0.849, 3.688, 20.646], [0.843, 0.966, 20.45], [2.598, 3.366, 22.463], [9.596, 6.171, 22.404], [7.844, 6.216, 20.449], [1.89, 5.531, 13.877], [7.806, 1.784, 15.287], [6.095, 6.173, 22.404], [9.597, 3.362, 22.457], [9.531, 5.123, 18.81], [2.6, 10.053, 20.937], [4.826, 2.099, 14.394], [6.097, 0.924, 22.406], [6.097, 4.803, 20.933], [5.301, 3.899, 13.613], [6.015, 5.07, 18.878], [7.892, 6.462, 18.132], [4.537, 1.045, 18.385], [7.847, 8.94, 20.646], [6.097, 10.053, 20.936], [9.598, 8.611, 22.457], [6.098, 3.365, 22.46], [7.818, 0.826, 18.331], [4.345, 6.214, 20.447], [1.294, 5.22, 16.428], [0.669, -0.166, 16.517], [6.273, 2.047, 18.862], [8.179, 2.475, 17.296], [4.347, 3.688, 20.646], [4.347, 7.465, 22.034], [5.872, 7.531, 18.286], [6.494, 1.107, 14.021], [7.848, 2.217, 22.034], [6.022, 8.986, 16.834], [6.388, 3.589, 17.58], [4.347, 8.938, 20.647], [2.612, 4.93, 18.827], [2.664, 3.666, 16.975], [4.235, 6.384, 18.334], [9.599, 10.053, 20.934], [0.851, 8.939, 20.647], [2.598, 4.802, 20.934], [7.847, 3.689, 20.645], [6.112, -0.408, 18.696], [7.667, 7.881, 16.682], [7.685, -0.004, 16.455], [7.342, 5.224, 16.709], [9.18, 2.876, 14.516], [9.597, 0.921, 22.406], [0.846, 6.214, 20.449], [9.57, -0.028, 18.841], [3.121, 2.674, 15.383], [9.673, 8.34, 15.74], [4.312, 2.913, 17.808], [9.278, 6.477, 14.742], [9.904, 7.383, 17.732], [10.354, 4.738, 14.509], [2.733, 9.91, 15.721], [4.151, 2.32, 12.307], [6.146, 5.877, 14.678], [1.254, 2.514, 17.704]]}, "notes_on_the_results": {"known_limit": "Where our DFT code holds a lanthanide's 4f shell in the core, it uses pslibrary's PAW files with an added f projector. That projector was set by agreement with VASP, so a repeat in VASP isn't wholly independent. "}, "run_times": ["melt and quench of 2 cells with the learned potential PET-MAD, 64 runs (154 atoms): 2,703 to 4,880 s each on 4 vCPUs (AMD EPYC).", "r²SCAN relaxation in VASP, 128 runs (154 atoms): 825 to 3,685 s each on 16 vCPUs (AMD EPYC, Intel Xeon).", "HSE06 single point in VASP, 4 runs (154 atoms): 1,452 to 1,565 s each on 16 vCPUs (AMD EPYC)."]}